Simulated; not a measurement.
{"title": "Diffusion of Ge through Zr, by vacancies", "series": ["Ge in elemental metals, on the host's site", "Guests in Zr, on the host's site"], "method": "Plane-wave PAW DFT in our DFT code, in a neutral periodic cell of the ideal crystal, of fixed size, at 0 K, with no zero-point energy or spin–orbit coupling. The learned potential PET-MAD-S 1.6 proposed starting structures, and gives none of the values. r²SCAN relaxed them with quicker settings: a 2×2×2 k-mesh, a smearing of 0.2 eV, coarser grids, larger cores for a host's late metals, and plane waves that fade out around 390 eV. r²SCAN's energies are single points at those structures, on a 5×5×4 mesh (interpolated from a coarser one) with that cutoff at 390 eV and a search for lower electronic and magnetic states, and are extrapolated from a smearing of 0.1 eV to none. PBEsol, RPBE and optB86b-vdW gave single points on the coarse mesh, with spin only where r²SCAN has moments and with those structures stretched to each one's own lattice, and take r²SCAN's correction for the mesh.", "search": "The potential found 7 forms and tried 40 paths between them. r²SCAN then made 8 relaxations, screened the saddles that could matter by single points, and made 4 climbing-image elastic bands, from bent starts. No saddle's vibrations were calculated. The search allows one vacancy, within 5.8 Å of the guest, and at most one host atom on a wrong site, so it leaves out clusters of vacancies. This is diffusion through the perfect lattice, while in a real film grain boundaries are often much faster.", "definitions": "The migration barrier is the highest saddle of the lowest path found on which the guest can travel without end, over the defect's lowest form. The pair has to travel as a whole, so the vacancy must also get round the guest, or leave it and come back. A binding energy is positive where the two attract. The activation energies are the highest saddle over the lone guest on its site, with and without the cost of making the vacancy, and hold at low temperature while few guests are paired. But where a vacancy costs less than the binding energy, most guests on these sites are paired in equilibrium, so the one with equilibrium vacancies counts from the pair, and equals the migration barrier. Clusters aren't allowed for. A guest that prefers another sort of site has to pay that difference too. A removed host atom joins the host. A relaxation volume is by how much the defect would swell the crystal at a fixed shape (which the bulk modulus also assumes), and directions are on the conventional cell's three axes.", "known_errors": "Against measurements, the main method's activation energies were 7% off on average (0.23 eV, and at worst 32% too low, for Pt in Pt) for self-diffusion in 9 metals, and 6% off on average (0.22 eV, and at worst 17% too high, for Al in Zr) for 14 solutes in Ni, W, Ti and Zr. Differences between guests in one host were off by 0.28 eV, which is 74% of their mean size, and 10 of the 11 over 0.3 eV had the right sign. That misses our mark for the differences. The barrier wasn't checked apart from the other terms. In tests, a final mesh 1.6 times as dense moved 9 barriers by 0.01 eV on average (0.4% of their size, and 0.03 eV at most), and 21 vacancies' formation energies by 0.03 eV on average (1.4% of their size, and 0.13 eV at most). Cells of twice the size moved 14 barriers by 0.09 eV on average (3.0% of their size, and 0.39 eV at most), and 12 vacancies' formation energies by 0.07 eV on average (2.3% of their size, and 0.29 eV at most). VASP in our DFT code's place moved 7 barriers by 0.01 eV on average (0.3% of their size, and 0.02 eV at most), and 4 vacancies' formation energies by 0.01 eV on average (0.3% of their size, and 0.02 eV at most). The search can miss a lower path or form. Of 53 routes that a test searched again, twice as hard and with other potentials, 4 ended with a saddle or a resting form over 0.1 eV lower, and 2 with one that much higher, by up to 23% of the barrier. Binding energies are less sure in proportion. The denser mesh moved 7 of them by 0.03 eV on average (9% of their size, and 0.06 eV at most), and the larger cells moved 10 by 0.04 eV (10%, and 0.14 eV at most).", "host": {"name": "Zr", "structure": "hexagonal close-packed", "space_group": "P6_3/mmc (194)", "r²SCAN lattice constants, Å": [3.245, 3.245, 5.155], "r²SCAN bulk modulus, GPa": 95, "supercell": "96 sites, at least 12.98 Å from their images"}, "values": {"migration barrier, eV": {"r²SCAN": 1.07, "PBEsol": 1.12, "RPBE": 0.94, "optB86b-vdW": 1.04}, "vacancy's formation energy, eV": {"r²SCAN": 2.29, "PBEsol": 2.18, "RPBE": 2.05, "optB86b-vdW": 2.17}, "activation energy with equilibrium vacancies, eV": {"r²SCAN": 3.17, "PBEsol": 3.13, "RPBE": 2.83, "optB86b-vdW": 3.04}, "binding energy of the lowest pair, eV": {"r²SCAN": 0.2, "PBEsol": 0.17, "RPBE": 0.15, "optB86b-vdW": 0.17}, "activation energy at a fixed concentration of vacancies, eV": {"r²SCAN": 0.87, "PBEsol": 0.96, "RPBE": 0.78, "optB86b-vdW": 0.87}, "r²SCAN binding energy of a pair 5.59 Å apart, partly with the quicker settings, eV": -0.08, "the path's highest hop that moves the guest": {"in which": "the guest moves 3.4 Å", "its top over the lowest pair, eV": {"r²SCAN": 1.07, "PBEsol": 1.12, "RPBE": 0.94, "optB86b-vdW": 1.04}}, "directions": "That barrier is for travel within the (0 0 1) plane or any equivalent. A vacancy that goes further than 5.8 Å from the guest wasn't tried, and might open more directions at that barrier.", "migration barrier in all three dimensions (an upper bound), eV": {"r²SCAN": 1.22, "PBEsol": 1.25, "RPBE": 1.05, "optB86b-vdW": 1.17}, "agreement": "r²SCAN, PBEsol, RPBE and optB86b-vdW put the migration barrier from 0.94 to 1.12 eV, a spread of 17% of r²SCAN's value."}, "rates": {"about": "Each is log₁₀ of a rate in s⁻¹, as ν exp(−E/kT) with that functional's energy. ν is 2.4 THz, the frequency in a sine-shaped well of the limiting hop's r²SCAN height, length and mass. That leaves out the entropy and the number of equivalent hops, which can add two or more decades, and an error of 0.1 eV is 0.75 decades at 400 °C.", "one pair's passages over the highest saddle": {"100 °C": {"r²SCAN": -2.1, "PBEsol": -2.8, "RPBE": -0.3, "optB86b-vdW": -1.6}, "400 °C": {"r²SCAN": 4.4, "PBEsol": 4.0, "RPBE": 5.4, "optB86b-vdW": 4.6}, "800 °C": {"r²SCAN": 7.4, "PBEsol": 7.1, "RPBE": 8.0, "optB86b-vdW": 7.5}}, "one guest atom's, with equilibrium vacancies": {"100 °C": {"r²SCAN": -30.4, "PBEsol": -29.9, "RPBE": -25.9, "optB86b-vdW": -28.6}, "400 °C": {"r²SCAN": -11.3, "PBEsol": -11.1, "RPBE": -8.8, "optB86b-vdW": -10.4}, "800 °C": {"r²SCAN": -2.5, "PBEsol": -2.3, "RPBE": -0.9, "optB86b-vdW": -1.9}}}, "the lowest form, in r²SCAN": {"form": "The guest is on a site of Zr, 0.05 Å from its centre. Empty site: Zr (3.2 Å from the guest).", "guest's nearest atoms' distances, Å": {"Zr": [3.02, 3.02, 3.03, 3.05, 3.05, 3.08, 3.08, 3.14, 3.15, 3.22, 3.23]}, "guest's moment, μB": 0.0, "relaxation volume, Å³": -23.2, "atoms around the guest (x y z from it, Å)": "Zr -1.34 -1.00 2.51; Zr 0.20 1.67 2.51; Zr 1.60 -0.92 -2.40; Zr -1.54 -0.91 -2.48; Zr 0.01 1.79 -2.48; Zr 3.07 0.06 0.18; Zr 1.49 -2.69 0.17; Zr -3.14 0.02 0.06; Zr -1.59 2.72 0.06; Zr -1.59 -2.81 0.01; Zr 1.64 2.78 0.01"}, "the highest saddle, in r²SCAN": {"on a hop in which": "the guest moves 3.4 Å", "guest's nearest atoms' distances, Å": {"Zr": [2.78, 2.91, 2.91, 2.92, 3.32, 3.32, 3.33, 3.33]}, "guest's moment, μB": 0.0, "relaxation volume, Å³": -16.3, "atoms around the guest (x y z from it, Å)": "Zr 0.01 2.78 0.00; Zr 0.01 -1.30 -2.61; Zr 0.01 -1.30 2.61; Zr 0.00 -2.92 0.00; Zr -1.62 1.57 -2.44; Zr -1.62 1.57 2.44; Zr 1.63 1.57 -2.44; Zr 1.63 1.57 2.44"}, "path": {"about": "Energies here are r²SCAN's with the quicker settings, over form A, which is the lowest with the final ones. These hops can be repeated without end, and each round advances the guest by 2.81 Å along [2 1 0] on average.", "forms": {"A": {"energy, eV": 0.0, "form": "The guest is on a site of Zr, 0.05 Å from its centre. Empty site: Zr (3.2 Å from the guest)."}, "B": {"energy, eV": 0.09, "form": "The guest is on a site of Zr, 0.08 Å from its centre. Empty site: Zr (3.3 Å from the guest)."}}, "hops": [{"from": "A", "to": "B", "in which": "an atom of Zr moves 2.83 Å", "top, eV": 0.57}, {"from": "B", "to": "B", "in which": "the guest moves 3.4 Å", "top, eV": 1.07}, {"from": "B", "to": "B", "in which": "an atom of Zr moves 2.71 Å", "top, eV": 0.37}, {"from": "B", "to": "A", "in which": "an atom of Zr moves 2.83 Å", "top, eV": 0.57}]}, "run_times": ["r²SCAN relaxation of the perfect supercell, in our DFT code (96 atoms): 91 s on 16 vCPUs (AMD EPYC).", "r²SCAN single points at the full cutoff, on the fine mesh with a search for lower electronic states, and on the coarse mesh, in our DFT code, 2 runs (95 to 96 atoms): 557 to 639 s each on 16 vCPUs (AMD EPYC).", "single points in PBEsol, RPBE, optB86b-vdW, in our DFT code, 2 runs (95 to 96 atoms): 147 to 154 s each on 8 vCPUs (AMD EPYC).", "relaxations of a reference crystal or molecule in each functional, in our DFT code, 4 runs (2 to 8 atoms): 6 to 17 s each on 8 vCPUs (AMD EPYC).", "a search for forms and paths with the learned potential PET-MAD-S 1.6, which only proposes structures (95 atoms): 325 s on 8 vCPUs (AMD EPYC).", "a stretch of the search for the lowest path, which is many r²SCAN relaxations and elastic bands, in our DFT code (95 atoms): 124 s on one H100.", "r²SCAN single points at the full cutoff, on the fine mesh with a search for lower electronic states, and on the coarse mesh, in our DFT code, 5 runs (95 to 96 atoms): 34 to 66 s each on one H100.", "single points in PBEsol, RPBE, optB86b-vdW, in our DFT code, 2 runs (95 to 96 atoms): 15 to 41 s each on one H100.", "a search for single sites' forms with the learned potential PET-MAD-S 1.6, which only proposes structures, 2 runs (95 to 96 atoms): 49 to 129 s each on 4 vCPUs (AMD EPYC).", "r²SCAN relaxations of one site, in our DFT code, 2 runs (95 to 96 atoms): 86 to 165 s each on 8 vCPUs (AMD EPYC, AMD EPYC 9755)."]}